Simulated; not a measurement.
{"material": "amorphous SiO₂/largely crystalline HfO₂ with an oxide layer of 75% Te and 25% La", "family": "dipole layers between amorphous silica and largely crystalline hafnia", "design": {"dopant": "Te", "codopant": "La", "share": 25}, "added_cations_1e14_per_cm2": {"La": 1.81, "Te": 5.44}, "method": "Learned potentials made this structure. NEP89 quenched the two films, and PET-MAD relaxed them, and then, with every mass set to 25 u, melted the middle of the stack at 5000 K, held it at 3200 K for 4.5 ps, cooled it to 1400 K in 9 ps and then to 100 K, and relaxed it. r²SCAN at 500 eV (PAW, Γ point, dipole correction) then relaxed it for up to 12 steps, towards 0.12 eV/Å. Atoms tagged 0 stayed where the potentials put them, and those tagged 2 moved as one body. The undoped stacks' and crystalline oxides' values were calculated beforehand in the DFT code, with the same PAW files. A threshold shift is the vacuum step of a blank, which is the same stack with a layer of HfO₂, less this stack's.", "check_against_measurements": "This method missed its check: for six elements, differences between mean shifts were 0.32 V off, where 0.25 was allowed and predicting no change gives 0.44. That supports a large change's direction, and not its size. The other quantities are unchecked. No measured shift was compared for Te.", "limits": "There is no silicon channel, gate metal or fixed charge, and the layer was put at the interface by hand. The potentials have no explicit long-range electrostatics. PET-MAD's energies favour large dipoles more than r²SCAN's do, so it probably exaggerates differences between layers. The slab's free faces can set its gap. The melt's height is fixed by an assumed volume for each oxide, which the added thickness mostly repeats.", "note": "This is one small glass. Its step scatters from glass to glass by 0.6 to 1.2 V, depending on the layer, so only the mean of many is a prediction. A state's shares are as the DFT code divides it among the atoms, and another division would give other shares.", "zero_of_the_shifts": "The blank only adds HfO₂ to HfO₂, which should shift nothing, yet its vacuum step lies 0.26 ± 0.05 V from that of the stack with no layer, for an unknown cause. So the zero of these shifts is unsure by about that much, and those from the blank were mostly more negative than the measured ones.", "threshold_shift_of_all_cells_V": {"mean": -0.716, "standard_error": 0.081, "cells": 128, "mean_from_the_stack_with_no_layer": -0.451}, "r2SCAN": {"vacuum_step_hafnia_less_silica_eV": -0.501, "slab_gap_eV": 3.352, "highest_filled_state_shares": {"Si": 0.01, "O": 0.72, "Hf": 0.01, "Te": 0.25, "La": 0.01}, "lowest_empty_state_shares": {"Si": 0.01, "O": 0.46, "Hf": 0.02, "Te": 0.49, "La": 0.02}, "threshold_shift_V": -0.972, "largest_force_left_eV_per_angstrom": 0.091, "dopants": {"La": {"effective_coordination_number": 5.48, "oxygen_bond_angstrom": 2.436, "share_of_its_oxygens_on_Si": 0.18, "share_of_its_oxygens_on_Hf": 0.45}, "Te": {"effective_coordination_number": 3.25, "oxygen_bond_angstrom": 1.917, "share_of_its_oxygens_on_Si": 0.32, "share_of_its_oxygens_on_Hf": 0.42}}, "Si_O_Si_bridges": 44, "oxygens_on_one_Si": 8, "O_O_bonds": 0}, "structure_from_the_learned_potentials": {"cell_angstrom": [10.5, 10.5, 30.0], "elements": "Si Si O O O O O Si O O Si O O O Si O O O Si O O Si Si O O O O Si O O O O Si O Si O Si O Si O O O O O Si O Si Si Si O O Si Si O O O O O O Si O O O O O Si O Si Si O Si O O O O Hf O Hf Hf Hf O O O O O O Hf Hf Hf O O O Hf Hf Hf O O O O O Hf O O O O Hf Hf O O Hf O Hf O O O Hf Hf O O O Hf Hf O O Hf O Hf Hf O Hf O Hf O O O O O O O O O O O O O Te O Te O O Te O Te O O O O Te La O Te O O O O La O", "tags": "00011101010000001100100100011011000111101101111110000000010110110001011022212212211211211212211211212222111122221212121212111122212211111111222211111111111111111111111", "positions_angstrom": [[7.484, 8.54, 6.249], [7.099, 0.85, 6.238], [1.597, 6.34, 5.907], [7.648, 9.261, 12.112], [7.925, 9.728, 14.628], [6.031, 7.567, 10.908], [4.735, 9.194, 8.916], [2.168, 10.039, 11.461], [6.748, 2.186, 5.371], [1.885, 7.914, 15.579], [2.865, 2.581, 6.374], [6.34, 3.605, 7.482], [8.898, 7.745, 6.296], [1.711, 3.65, 5.937], [1.023, 4.974, 6.548], [5.766, 0.5, 7.137], [2.46, 6.737, 11.3], [0.036, 1.736, 14.118], [5.43, 6.338, 6.012], [4.28, 2.982, 5.734], [8.145, 1.254, 12.979], [6.027, 9.98, 8.388], [9.657, 0.68, 8.068], [9.913, 2.402, 11.496], [5.428, 6.012, 7.628], [2.886, 7.628, 7.864], [1.308, 4.886, 8.15], [3.133, 5.271, 11.396], [0.198, 7.895, 10.66], [9.919, 5.189, 6.356], [6.753, 10.14, 9.869], [4.696, 5.47, 11.86], [6.574, 5.019, 8.264], [10.076, 2.051, 8.862], [5.82, 3.424, 5.941], [1.538, 3.044, 10.088], [7.362, 10.37, 13.237], [2.317, 4.478, 12.559], [1.16, 7.524, 11.883], [6.456, 7.503, 5.583], [5.806, 0.27, 13.316], [8.296, 7.863, 9.922], [7.07, 8.876, 7.797], [1.51, 8.997, 12.522], [9.478, 2.196, 13.035], [6.428, 5.039, 9.88], [6.08, 5.968, 11.183], [4.226, 0.113, 13.639], [7.161, 8.74, 10.664], [3.097, 2.569, 7.973], [2.08, 8.963, 5.777], [1.762, 10.338, 6.608], [2.645, 7.499, 6.259], [8.332, 1.097, 7.257], [2.472, 10.2, 8.052], [7.482, 9.965, 5.437], [10.321, 6.966, 8.307], [2.643, 9.05, 10.282], [4.007, 6.961, 5.57], [9.79, 8.168, 9.383], [3.429, 0.209, 12.213], [2.395, 1.121, 5.853], [9.681, 9.782, 8.986], [3.335, 4.664, 9.877], [0.201, 0.15, 6.937], [9.241, 6.435, 7.186], [7.943, 5.784, 7.877], [0.402, 1.966, 10.321], [3.154, 8.936, 8.785], [1.117, 0.594, 10.817], [2.335, 3.803, 8.926], [5.884, 4.93, 5.285], [5.605, 4.224, 22.699], [5.607, 7.724, 22.692], [8.133, 0.731, 22.893], [0.144, 7.723, 20.546], [8.13, 7.729, 22.89], [4.349, 0.724, 24.276], [5.369, 0.746, 20.604], [9.598, 4.226, 24.288], [2.879, 7.721, 22.883], [6.712, 7.728, 19.124], [2.411, 3.858, 15.19], [0.358, 0.737, 22.695], [1.467, 2.436, 21.054], [1.498, 6.071, 21.014], [4.35, 4.222, 24.282], [7.953, 2.4, 19.278], [2.836, 9.572, 19.304], [5.638, 2.476, 24.656], [9.256, 7.773, 18.997], [0.354, 4.224, 22.705], [9.599, 7.727, 24.277], [7.929, 6.093, 19.339], [0.126, 4.17, 20.552], [3.199, 2.47, 24.711], [1.511, 9.415, 20.934], [9.206, 0.701, 18.888], [0.39, 9.479, 24.639], [4.051, 9.125, 14.35], [1.767, 9.475, 23.172], [0.356, 7.723, 22.694], [2.883, 0.727, 22.886], [3.2, 9.472, 24.697], [9.452, 2.481, 20.727], [0.08, 0.726, 20.518], [5.421, 4.24, 20.582], [6.9, 4.304, 19.213], [8.449, 5.982, 24.709], [9.602, 0.728, 24.279], [5.609, 0.734, 22.697], [1.763, 2.474, 23.185], [0.312, 5.604, 15.428], [5.638, 9.475, 24.643], [1.464, 0.761, 19.045], [7.015, 5.977, 23.181], [2.776, 2.448, 19.442], [8.13, 4.228, 22.902], [4.227, 5.941, 20.726], [3.2, 5.977, 24.707], [5.31, 7.743, 20.585], [7.017, 9.479, 23.18], [4.239, 2.553, 20.86], [3.0, 9.804, 17.084], [7.99, 9.494, 19.36], [6.75, 2.46, 21.013], [4.347, 7.722, 24.271], [1.762, 5.972, 23.184], [8.451, 9.478, 24.708], [2.763, 6.001, 19.304], [0.389, 5.979, 24.656], [7.014, 2.478, 23.187], [1.591, 4.243, 19.221], [6.718, 0.7, 19.093], [6.738, 9.479, 21.037], [4.221, 9.489, 20.832], [6.728, 6.026, 21.072], [8.455, 5.878, 17.285], [8.012, 9.24, 17.222], [9.48, 9.493, 20.793], [8.451, 2.477, 24.715], [5.638, 5.976, 24.648], [0.39, 2.474, 24.658], [2.879, 4.223, 22.899], [7.605, 2.78, 17.191], [3.615, 8.344, 16.067], [1.355, 7.631, 18.855], [3.717, 4.095, 16.693], [4.11, 4.169, 18.855], [10.399, 9.924, 16.102], [1.818, 5.627, 14.269], [7.232, 4.843, 15.235], [8.662, 0.136, 16.186], [2.877, 5.724, 17.175], [8.863, 3.68, 13.457], [9.45, 3.884, 18.635], [3.891, 7.787, 19.003], [7.023, 4.125, 13.555], [10.373, 7.524, 16.812], [7.19, 5.638, 12.376], [8.866, 4.107, 16.693], [3.967, 0.766, 19.124], [2.731, 2.598, 17.342], [0.52, 6.594, 13.036], [9.477, 5.874, 20.627], [1.715, 1.228, 15.692], [3.661, 1.198, 14.645]]}, "structure_after_r2SCAN": {"cell_angstrom": [10.5, 10.5, 30.0], "elements": "Si Si O O O O O Si O O Si O O O Si O O O Si O O Si Si O O O O Si O O O O Si O Si O Si O Si O O O O O Si O Si Si Si O O Si Si O O O O O O Si O O O O O Si O Si Si O Si O O O O Hf O Hf Hf Hf O O O O O O Hf Hf Hf O O O Hf Hf Hf O O O O O Hf O O O O Hf Hf O O Hf O Hf O O O Hf Hf O O O Hf Hf O O Hf O Hf Hf O Hf O Hf O O O O O O O O O O O O O Te O Te O O Te O Te O O O O Te La O Te O O O O La O", "tags": "00011101010000001100100100011011000111101101111110000000010110110001011022212212211211211212211211212222111122221212121212111122212211111111222211111111111111111111111", "positions_angstrom": [[7.484, 8.54, 6.249], [7.099, 0.85, 6.238], [1.597, 6.34, 5.907], [7.685, 9.321, 12.076], [7.954, 9.81, 14.57], [6.024, 7.619, 10.882], [4.735, 9.194, 8.916], [2.159, 10.047, 11.448], [6.748, 2.186, 5.371], [1.814, 8.068, 15.501], [2.865, 2.581, 6.374], [6.34, 3.605, 7.482], [8.898, 7.745, 6.296], [1.711, 3.65, 5.937], [1.023, 4.974, 6.548], [5.766, 0.5, 7.137], [2.472, 6.763, 11.274], [-0.025, 1.77, 14.096], [5.43, 6.338, 6.012], [4.28, 2.982, 5.734], [8.077, 1.35, 12.934], [6.027, 9.98, 8.388], [9.657, 0.68, 8.068], [9.899, 2.417, 11.471], [5.428, 6.012, 7.628], [2.886, 7.628, 7.864], [1.308, 4.886, 8.15], [3.14, 5.299, 11.389], [0.206, 7.917, 10.637], [9.919, 5.189, 6.356], [6.761, 10.17, 9.848], [4.704, 5.517, 11.84], [6.574, 5.019, 8.264], [10.076, 2.051, 8.862], [5.82, 3.424, 5.941], [1.538, 3.047, 10.087], [7.353, 10.431, 13.191], [2.319, 4.522, 12.553], [1.16, 7.53, 11.86], [6.456, 7.503, 5.583], [5.789, 0.282, 13.262], [8.293, 7.873, 9.914], [7.07, 8.876, 7.797], [1.498, 9.005, 12.503], [9.439, 2.252, 13.005], [6.419, 5.06, 9.87], [6.081, 6.021, 11.156], [4.21, 0.154, 13.606], [7.172, 8.773, 10.652], [3.097, 2.569, 7.973], [2.08, 8.963, 5.777], [1.762, 10.338, 6.608], [2.645, 7.499, 6.259], [8.332, 1.097, 7.257], [2.472, 10.2, 8.052], [7.482, 9.965, 5.437], [10.321, 6.966, 8.307], [2.64, 9.057, 10.273], [4.007, 6.961, 5.57], [9.786, 8.174, 9.377], [3.418, 0.234, 12.174], [2.395, 1.121, 5.853], [9.669, 9.784, 8.973], [3.337, 4.671, 9.874], [0.201, 0.15, 6.937], [9.241, 6.435, 7.186], [7.943, 5.784, 7.877], [0.4, 1.971, 10.318], [3.154, 8.936, 8.785], [1.106, 0.594, 10.795], [2.338, 3.805, 8.934], [5.884, 4.93, 5.285], [5.477, 4.369, 22.594], [5.48, 7.87, 22.587], [8.005, 0.876, 22.788], [0.037, 7.864, 20.44], [8.002, 7.874, 22.785], [4.221, 0.869, 24.171], [5.261, 0.887, 20.504], [9.471, 4.372, 24.183], [2.751, 7.866, 22.778], [6.604, 7.873, 19.015], [2.376, 3.958, 15.137], [0.23, 0.882, 22.589], [1.348, 2.574, 20.946], [1.387, 6.219, 20.907], [4.222, 4.367, 24.176], [7.856, 2.533, 19.19], [2.738, 9.714, 19.213], [5.511, 2.621, 24.551], [9.153, 7.921, 18.891], [0.226, 4.37, 22.6], [9.471, 7.873, 24.172], [7.823, 6.254, 19.232], [0.028, 4.303, 20.449], [3.071, 2.615, 24.605], [1.391, 9.555, 20.822], [9.111, 0.839, 18.797], [0.262, 9.624, 24.534], [4.024, 9.18, 14.324], [1.639, 9.62, 23.066], [0.229, 7.868, 22.589], [2.755, 0.872, 22.78], [3.072, 9.617, 24.592], [9.333, 2.623, 20.646], [-0.029, 0.864, 20.415], [5.333, 4.378, 20.478], [6.831, 4.444, 19.111], [8.321, 6.128, 24.604], [9.474, 0.873, 24.174], [5.482, 0.88, 22.592], [1.635, 2.62, 23.079], [0.317, 5.683, 15.388], [5.51, 9.62, 24.538], [1.365, 0.901, 18.939], [6.887, 6.122, 23.076], [2.68, 2.581, 19.358], [8.002, 4.373, 22.797], [4.118, 6.072, 20.622], [3.072, 6.122, 24.602], [5.201, 7.886, 20.482], [6.89, 9.624, 23.075], [4.127, 2.703, 20.771], [2.945, 9.907, 17.01], [7.882, 9.636, 19.268], [6.635, 2.611, 20.907], [4.22, 7.867, 24.166], [1.634, 6.117, 23.079], [8.324, 9.623, 24.603], [2.666, 6.143, 19.212], [0.261, 6.124, 24.55], [6.887, 2.623, 23.081], [1.514, 4.384, 19.13], [6.621, 0.85, 19.0], [6.617, 9.618, 20.929], [4.105, 9.629, 20.738], [6.617, 6.174, 20.958], [8.437, 5.971, 17.207], [7.904, 9.406, 17.143], [9.361, 9.63, 20.701], [8.323, 2.622, 24.61], [5.51, 6.121, 24.543], [0.263, 2.619, 24.553], [2.751, 4.368, 22.794], [7.569, 2.914, 17.089], [3.537, 8.421, 16.029], [1.256, 7.755, 18.746], [3.689, 4.211, 16.642], [4.036, 4.294, 18.749], [10.329, 10.073, 16.102], [1.817, 5.688, 14.24], [7.194, 4.957, 15.126], [8.598, 0.274, 16.119], [2.846, 5.846, 17.084], [8.856, 3.749, 13.398], [9.42, 3.965, 18.526], [3.795, 7.925, 18.905], [7.025, 4.196, 13.481], [10.304, 7.658, 16.711], [7.213, 5.709, 12.321], [8.86, 4.205, 16.631], [3.869, 0.906, 19.032], [2.691, 2.721, 17.26], [0.507, 6.573, 12.976], [9.372, 6.003, 20.502], [1.687, 1.306, 15.646], [3.643, 1.262, 14.584]]}, "run_times": ["melt and quench of 2 cells with the learned potential PET-MAD, 64 runs (167 atoms): 2,096 to 5,328 s each on 4 vCPUs (AMD EPYC, Intel Xeon).", "r²SCAN relaxation, 128 runs (167 atoms): 142 to 1,165 s each on 16 vCPUs (AMD EPYC, Intel Xeon).", "HSE06 single point, 4 runs (167 atoms): 651 to 1,505 s each on 16 vCPUs (AMD EPYC, Intel Xeon)."]}